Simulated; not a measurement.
{"formula": "Sr4V3O10", "space_group": "I4/mmm", "property": "magnetic ground state among collinear orders", "method": {"name": "r²SCAN", "program": "dft", "known_error": "On oxides and halides that come out as metals without a U in our tests, it told rightly whether a magnet has a net moment or is an antiferromagnet in 25 of 44, and gave moments to 32 of 38 that have no magnetic order."}, "notes": ["The moments are spins alone, and a site's is that within a sphere whose radius is about 0.4 of its atom's shortest bond.", "A label such as V1 counts that element's sites, in the structure's order.", "The polarisation is averaged over about 0.1 eV.", "Moments that are too large can reverse the polarisation's sign, as they do in iron.", "In our tests r²SCAN made most magnetic metals' net moments too large, a few by over half. A weak moment can be several times too large, and even a large one may not be real.", "Without a U, r²SCAN can turn an insulating oxide or halide with moments into a metal."], "caution": "Some of these results are doubtful; see the notes after them.", "structure": {"cell": {"a": 3.83, "c": 27.954}, "sites": [["Sr", "4e", 0, 0, 0.2975], ["Sr", "4e", 0, 0, 0.4316], ["V", "2a", 0, 0, 0], ["V", "4e", 0, 0, 0.1386], ["O", "4c", 0, 0.5, 0], ["O", "4e", 0, 0, 0.068], ["O", "4e", 0, 0, 0.2084], ["O", "8g", 0, 0.5, 0.1377]], "relaxed_in": "r²SCAN", "starting_structure": "a calculated one from the Materials Project"}, "values": {"magnetic_order": "ferromagnetic", "kind_of_order_is_decided_in_this_method": false, "net_moment_μB_per_formula_unit": 3.0, "magnetisation_T": 0.17, "site_moments_μB": {"V1": 0.72, "V2": 0.85, "O2": -0.03, "O4": -0.03}, "spin_polarisation_at_fermi_level_percent": 97, "list_of_orders": [{"order": "spins opposed in none of the V1–V1 pairs at 3.83 Å, none of the V2–V2 pairs at 3.83 Å, none of the V1–V2 pairs at 3.88 Å and all of the V2–V2 pairs at 6.80 Å", "energy_meV_per_magnetic_atom": -0.3}, {"order": "parallel spins", "energy_meV_per_magnetic_atom": 0}, {"order": "spins opposed in none of the V1–V1 pairs at 3.83 Å, none of the V2–V2 pairs at 3.83 Å, half of the V1–V2 pairs at 3.88 Å and all of the V2–V2 pairs at 6.80 Å", "energy_meV_per_magnetic_atom": 9.6}]}, "ground_state": {"method": "r²SCAN", "program": "dft", "energy_above_hull_meV_per_atom": 0}, "notes_on_the_results": {"notes": ["By their coarse meshes of k-points, the list's energies can be several meV off.", "In r²SCAN+U the crystal comes out antiferromagnetic instead.", "Two compounds that might be among its lowest competing phases, Sr₁₆V₁₂O₃₉ (from the Materials Project, space group P1, with 67 atoms in its primitive cell) and Sr₂₀V₁₅O₄₉ (from the Materials Project, space group I4, with 84 atoms in its primitive cell), went uncalculated, so the energy above the hull may be too low.", "The magnetic order is undecided, since the lowest states are too close to rank with confidence. One of them has opposed spins and no net moment, and the values are for another. The pairs that O bridges at over 140° are V–O–V at 3.83 Å (178 to 180°) and 3.87 Å (180°).", "No state is clearly lower than this one, of those found from 12 collinear starts. The list's distances and energies, per V, are from rougher runs with fewer k-points, on the structure relaxed from parallel spins. With the two compared states relaxed and with the full k-points, the best other state lies 0.1 meV per V lower. That is so slight that parallel spins are shown by convention. The list leaves out further states, from +17.6 up.", "The V ions lie on a symmetry axis and, by a rough count from the net moment, may have their d level partly filled, and no run started from a Jahn–Teller distortion that alternates from ion to ion. So r²SCAN could have missed a gap that needs such a distortion, or an order of the orbitals or charges.", "The minority spin has a gap of 2.17 eV, with the Fermi level within 0.05 eV of its upper edge."]}}